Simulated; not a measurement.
{"formula": "Mn3Cr3W2O16", "space_group": "P1", "property": "magnetic ordering temperature, exchange couplings and magnons", "method": {"name": "r²SCAN+U (U = 1.7 eV on Mn, 1 eV on Cr and 3 eV on W) fit to collinear orders' energies, with a classical Monte Carlo", "program": "The DFT code and UppASD 6.0.2", "known_error": "On oxides and fluorides with a U it was mostly too low, and came within a quarter of the measured ordering temperature for 7 of 9 in our first test but only 1 of 11 in a second, where it gave 0.1 to 2 times the measured one, and it was far too high for a ferromagnetic iodide."}, "notes": ["These values belong to the calculated collinear order, which may well not be the real one, and another order would have others.", "The couplings are from the energies of collinear orders, with the relaxed crystal held. 24 runs were made, in cells of up to 48 atoms. The k-meshes have 40 to 75 points.", "The Curie–Weiss temperature is much rougher than an ordering temperature, and can have the wrong sign where couplings compete.", "A coupling's neighbours are the number of such pairs that an atom of its first site has, on average.", "With a U the couplings and magnons may still be too strong. Classical spins order too low, which can hide that in the temperature.", "An element's sites are numbered as they come in the structure.", "The values leave out spin–orbit coupling.", "The remaining notes are on the crystal's structure and ground state.", "In our tests on oxides, the gap in r²SCAN with a U missed measured ones by 0.5 eV on average, and was about as often too wide as too narrow.", "r²SCAN+U can choose the wrong magnetic order, or give one to a crystal that really has none."], "caution": "Some of these results are doubtful; see the notes after them.", "structure": {"cell": {"a": 5.834, "b": 5.835, "c": 9.056, "alpha": 89.97, "beta": 91.02, "gamma": 119.3}, "sites": [["Mn", "1a", 0, 0, 0], ["Mn", "1a", 0.1641, 0.328, 0.5003], ["Mn", "1a", 0.6606, 0.8308, 0.4928], ["Cr", "1a", 0.4874, 0.9975, -0.0012], ["Cr", "1a", 0.6552, 0.3315, 0.4991], ["Cr", "1a", 0.9924, 0.5002, 0.9955], ["W", "1a", 0.1593, 0.821, 0.2776], ["W", "1a", 0.4894, 0.5019, 0.78], ["O", "1a", -0.0034, 0.51, 0.383], ["O", "1a", 0.0236, 1.0067, 0.3755], ["O", "1a", 0.15, 0.835, 0.8929], ["O", "1a", 0.1718, 0.3289, 0.885], ["O", "1a", 0.2983, 0.1203, 0.1232], ["O", "1a", 0.3028, 0.69, 0.1281], ["O", "1a", 0.308, 0.6072, 0.6344], ["O", "1a", 0.3414, 0.2031, 0.6205], ["O", "1a", 0.4814, -0.0065, 0.3777], ["O", "1a", 0.4793, 0.4995, 0.3961], ["O", "1a", 0.6428, 0.3299, 0.8785], ["O", "1a", 0.6497, 0.8168, 0.8812], ["O", "1a", 0.7666, 0.6348, 0.6318], ["O", "1a", 0.8337, 0.1575, 0.5906], ["O", "1a", 0.833, 0.1636, 0.0936], ["O", "1a", 0.8727, 0.6979, 0.1235]], "relaxed_in": "r²SCAN+U (U = 1.7 eV on Mn, 1 eV on Cr and 3 eV on W)", "starting_structure": "a calculated one from the Materials Project"}, "values": {"curie_temperature_K": null, "mean_field_temperature_K": 159, "curie_weiss_temperature_K": 115, "model_keeps_the_order": null, "magnon_bandwidth_meV": null, "mean_spins_with_what_they_induce_μB": {"Mn1": 3.0, "Mn2": 3.0, "Mn3": 4.0, "Cr1": 3.0, "Cr2": 3.0, "Cr3": 3.0}, "chief_couplings": [{"pair": "Mn1–Cr1", "distance_Å": 2.85, "neighbours": 1, "J_meV": 21.1}, {"pair": "Mn1–Cr1", "distance_Å": 2.98, "neighbours": 1, "J_meV": 12.2}, {"pair": "Mn2–Cr2", "distance_Å": 2.86, "neighbours": 1, "J_meV": 18.8}, {"pair": "Mn2–Cr2", "distance_Å": 2.98, "neighbours": 1, "J_meV": 10.3}, {"pair": "Mn1–Cr3", "distance_Å": 2.9, "neighbours": 1, "J_meV": 15.0}, {"pair": "Mn1–Cr3", "distance_Å": 2.94, "neighbours": 1, "J_meV": 9.7}, {"pair": "Mn3–Cr2", "distance_Å": 2.9, "neighbours": 1, "J_meV": -8.7}, {"pair": "Cr1–Cr3", "distance_Å": 2.93, "neighbours": 1, "J_meV": -6.6}, {"pair": "Cr1–Cr3", "distance_Å": 2.97, "neighbours": 1, "J_meV": 5.5}, {"pair": "Mn2–Mn3", "distance_Å": 2.95, "neighbours": 1, "J_meV": 8.9}, {"pair": "Mn2–Mn3", "distance_Å": 2.95, "neighbours": 1, "J_meV": 6.5}, {"pair": "Mn1–Mn3", "distance_Å": 4.82, "neighbours": 1, "J_meV": 4.4}]}, "ground_state": {"method": "r²SCAN+U", "program": "dft", "energy_above_hull_meV_per_atom": 100, "magnetic_order": "ferromagnetic", "kind_of_order_is_decided_in_this_method": false}, "notes_on_the_results": {"notes": ["They are fitted to E = −Σ J e·e over pairs of unit vectors, so a positive J favours parallel spins. There are 16 couplings, out to 4.8 Å, which take in those of longer bonds. Of the couplings, 4 are too small to tell from none, and taken as none. The fit has no separate term for 2 bonds within that reach, the shortest at 4.82 Å, so their couplings are either missing or taken in by others. The fit misses the energies by 0.66 meV per spin, where those energies span 36 meV per spin. So large a misfit could hide weak couplings that matter, so the results are rough.", "All of one atom's couplings add up to: Mn1 +62.3, Mn2 +44.5, Mn3 +11.0, Cr1 +32.3, Cr2 +20.4, Cr3 +23.6 meV.", "Cooled in UppASD, the model ends in a spiral or canted state, 0.10 meV per spin below this order. That gain is 0.6% of the cooled state's energy. In that state the Mn3–Cr2 pairs at 2.90 Å that are parallel in this order have a mean cosine of +0.23, and the Mn2–Mn3 pairs at 2.95 Å that are parallel in this order have a mean cosine of +0.75. The gain is under twice what the fit misses its own energies by, so it doesn't show which state is really lower.", "In a classical Monte Carlo (UppASD) the cooled state orders at 43 K, against 159 K in mean field. Since that state isn't the collinear order that was calculated, only the mean-field figure, which is nearly the same for both, is given as a value. In one direction its order has next to no stiffness, since its layers or chains are hardly coupled or since couplings cancel, and a lone layer or chain of such spins never quite orders. So the Monte Carlo's figure is only an estimate: the temperature at which the order spreads across the finite sample that was simulated, or across one of its layers. Whether and where the real crystal orders would depend on its anisotropy and on quantum fluctuations, which are left out.", "With the same couplings, quantum spins that all had one S would have mean-field and Curie–Weiss temperatures (S + 1)/S times as large as these classical ones. But the model's moments differ in size, and if the real spins do too, no such factor holds.", "The remaining notes are on the crystal's structure and ground state.", "The magnetic order is undecided, since the lowest states are too close to rank with confidence.", "The gap depends on the order: in r²SCAN+U and on the same k-points, another state, with opposed spins and no net moment, has a gap that is 0.37 eV wider."]}, "run_times": {"this_property": ["r²SCAN+U single point, 24 runs (spin-polarised): from 29 s (24 atoms, 75 k-points) to 82 s (48 atoms, 45 k-points) on 16 vCPUs (AMD EPYC), summing to 21 min.", "UppASD, classical Heisenberg Monte Carlo temperature scan with the model's ground state (6 spins and 12 couplings per cell, supercells of some thousands of spins): 85 s on 16 vCPUs (AMD EPYC).", "Together these used 6.1 vCPU-hours."]}}